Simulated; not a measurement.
{"material": "amorphous SiO₂/largely crystalline HfO₂ with an oxide layer of 50% B and 50% Ce", "family": "dipole layers between amorphous silica and largely crystalline hafnia", "design": {"dopant": "B", "codopant": "Ce", "share": 50}, "added_cations_1e14_per_cm2": {"B": 3.63, "Ce": 3.63}, "method": "Learned potentials made this structure. NEP89 quenched the two films, and PET-MAD relaxed them, and then, with every mass set to 25 u, melted the middle of the stack at 5000 K, held it at 3200 K for 4.5 ps, cooled it to 1400 K in 9 ps and then to 100 K, and relaxed it. r²SCAN at 500 eV (PAW, Γ point, dipole correction) then relaxed it for up to 12 steps, towards 0.12 eV/Å. Atoms tagged 0 stayed where the potentials put them, and those tagged 2 moved as one body. The undoped stacks' and crystalline oxides' values were calculated beforehand in the DFT code, with the same PAW files. A threshold shift is the vacuum step of a blank, which is the same stack with a layer of HfO₂, less this stack's.", "check_against_measurements": "This method missed its check: for six elements, differences between mean shifts were 0.32 V off, where 0.25 was allowed and predicting no change gives 0.44. That supports a large change's direction, and not its size. The other quantities are unchecked. No measured shift was compared for B. No measured shift was compared for Ce.", "limits": "There is no silicon channel, gate metal or fixed charge, and the layer was put at the interface by hand. The potentials have no explicit long-range electrostatics. PET-MAD's energies favour large dipoles more than r²SCAN's do, so it probably exaggerates differences between layers. The slab's free faces can set its gap. The melt's height is fixed by an assumed volume for each oxide, which the added thickness mostly repeats.", "note": "This is one small glass. Its step scatters from glass to glass by 0.6 to 1.2 V, depending on the layer, so only the mean of many is a prediction. A state's shares are as the DFT code divides it among the atoms, and another division would give other shares.", "zero_of_the_shifts": "The blank only adds HfO₂ to HfO₂, which should shift nothing, yet its vacuum step lies 0.26 ± 0.05 V from that of the stack with no layer, for an unknown cause. So the zero of these shifts is unsure by about that much, and those from the blank were mostly more negative than the measured ones.", "threshold_shift_of_all_cells_V": {"mean": -0.518, "standard_error": 0.064, "cells": 124, "mean_from_the_stack_with_no_layer": -0.257}, "r2SCAN": {"vacuum_step_hafnia_less_silica_eV": -0.856, "slab_gap_eV": 0.838, "highest_filled_state_shares": {"O": 0.92, "Si": 0.0, "Hf": 0.04, "Ce": 0.04, "B": 0.0}, "lowest_empty_state_shares": {"O": 0.03, "Si": 0.0, "Hf": 0.0, "Ce": 0.97, "B": 0.0}, "threshold_shift_V": -1.529, "largest_force_left_eV_per_angstrom": 0.067, "dopants": {"B": {"effective_coordination_number": 2.96, "oxygen_bond_angstrom": 1.367, "share_of_its_oxygens_on_Si": 0.3, "share_of_its_oxygens_on_Hf": 0.5}, "Ce": {"effective_coordination_number": 4.32, "oxygen_bond_angstrom": 2.195, "share_of_its_oxygens_on_Si": 0.47, "share_of_its_oxygens_on_Hf": 0.58}}, "Si_O_Si_bridges": 40, "oxygens_on_one_Si": 16, "O_O_bonds": 0}, "structure_from_the_learned_potentials": {"cell_angstrom": [10.5, 10.5, 29.0], "elements": "O Si Si Si O O O Si O O O Si Si O Si O Si Si Si O Si O O Si O O O Si Si O O O O O Si O O Si O O Si O O O O Si O O Si O O O O Si O Si O O O Si Si O O Si O O O O O O O O Hf O O Hf O O O O Hf O O Hf Hf O Hf O O O Hf O Hf O O O O O Hf O Hf O O O Hf O O Hf O O Hf Hf O O Hf O O O O Hf Hf O O O O Hf O Hf O O Hf O O O Hf O O O Hf O Hf O O Hf O O O Ce Ce Ce O O O B O O O B Ce O B B O O O O", "tags": "1110001111100100011011100101100111000101100000110010101100000111001000012121221112122112221111122121211122121111212222112211112222121122222211211111111111111111111111", "positions_angstrom": [[1.975, 8.219, 11.649], [2.57, 6.844, 12.314], [6.255, 7.444, 9.083], [1.159, 3.825, 5.85], [6.919, 7.622, 5.866], [6.469, 1.469, 6.087], [10.281, 4.005, 9.7], [9.228, 3.632, 10.875], [8.292, 8.155, 12.346], [7.675, 0.024, 10.869], [3.9, 10.011, 11.338], [8.874, 3.632, 6.176], [10.361, 4.846, 8.351], [7.0, 3.074, 13.284], [3.841, 4.795, 5.654], [1.033, 4.197, 7.437], [7.846, 0.888, 6.765], [8.282, 1.082, 9.805], [4.63, 10.052, 9.812], [4.77, 3.497, 5.255], [8.115, 3.355, 20.227], [9.863, 0.934, 9.817], [10.074, 2.767, 11.962], [8.081, 8.376, 6.75], [1.217, 0.791, 8.087], [5.252, 4.436, 12.054], [1.856, 8.238, 7.268], [2.302, 9.769, 11.64], [0.496, 10.486, 9.233], [8.982, 2.022, 6.469], [10.392, 9.069, 8.72], [5.524, 4.321, 14.852], [5.552, 8.723, 9.776], [8.273, 2.747, 15.67], [2.26, 1.358, 6.984], [3.602, 4.779, 7.253], [3.718, 9.927, 8.478], [8.102, 9.743, 12.266], [2.317, 4.683, 5.062], [8.014, 2.614, 10.335], [6.224, 4.548, 13.397], [7.567, 8.204, 8.309], [1.594, 2.268, 5.836], [10.159, 4.002, 5.224], [4.715, 6.122, 5.332], [6.066, 3.047, 6.138], [3.372, 6.066, 11.091], [5.337, 0.982, 9.966], [0.318, 7.854, 7.743], [0.245, 6.421, 8.517], [1.59, 10.371, 10.363], [8.157, 9.908, 6.209], [10.348, 8.443, 16.669], [4.162, 3.597, 8.196], [9.498, 10.476, 12.647], [4.74, 5.282, 10.741], [7.372, 3.883, 5.614], [3.384, 2.216, 7.797], [7.768, 0.681, 8.35], [3.17, 9.232, 7.101], [5.41, 7.195, 6.342], [4.264, 4.093, 9.719], [5.982, 6.272, 10.239], [0.268, 0.322, 13.573], [5.585, 6.609, 7.857], [2.811, 0.039, 6.208], [1.731, 0.073, 12.92], [9.612, 7.793, 6.622], [8.996, 4.578, 7.498], [4.389, 8.449, 6.41], [5.712, 3.369, 7.71], [5.904, 2.842, 17.241], [4.215, 10.494, 23.51], [10.17, 5.592, 17.745], [5.687, 10.495, 22.125], [3.187, 0.097, 19.768], [2.922, 8.751, 23.882], [8.207, 6.993, 21.93], [8.99, 0.623, 16.514], [4.603, 7.113, 18.237], [9.645, 4.482, 15.936], [8.21, 3.494, 21.931], [9.451, 8.144, 19.072], [4.215, 3.494, 23.512], [6.799, 5.247, 22.416], [4.554, 5.283, 20.129], [8.838, 6.986, 17.258], [5.682, 6.995, 22.122], [0.116, 1.744, 23.933], [0.115, 8.745, 23.935], [3.284, 6.934, 19.835], [7.081, 7.324, 18.069], [3.246, 3.752, 19.8], [4.351, 1.932, 19.741], [10.199, 2.582, 16.924], [2.962, 10.495, 21.924], [5.363, 8.743, 23.938], [1.717, 8.853, 20.282], [9.467, 3.494, 23.513], [5.722, 7.917, 15.67], [1.548, 5.249, 22.41], [4.918, 1.597, 13.903], [1.957, 7.23, 18.207], [4.21, 8.803, 20.077], [1.552, 1.746, 22.409], [0.431, 6.998, 22.12], [9.317, 6.417, 15.19], [6.802, 1.744, 22.418], [8.407, 9.169, 15.543], [9.509, 2.94, 19.606], [0.498, 1.887, 18.77], [1.712, 5.254, 17.531], [5.687, 3.495, 22.125], [1.717, 3.428, 18.417], [1.551, 8.747, 22.408], [0.436, 10.496, 22.119], [0.113, 5.246, 23.935], [5.36, 5.246, 23.938], [3.709, 4.68, 17.865], [6.228, 2.443, 15.237], [9.465, 6.995, 23.512], [8.213, 10.488, 21.932], [7.275, 4.658, 19.873], [0.122, 1.864, 14.063], [7.814, 5.185, 16.873], [8.492, 9.708, 19.882], [2.96, 3.497, 21.928], [9.47, 10.492, 23.511], [8.173, 5.247, 23.886], [8.176, 1.747, 23.887], [0.791, 8.916, 18.51], [2.92, 5.251, 23.881], [4.665, 10.439, 18.209], [1.139, 4.766, 15.796], [6.8, 8.745, 22.415], [2.955, 7.004, 21.926], [0.434, 3.497, 22.12], [2.923, 1.748, 23.881], [4.212, 6.996, 23.51], [5.363, 1.744, 23.938], [5.937, 1.435, 18.578], [1.938, 5.321, 20.233], [8.173, 8.744, 23.888], [5.71, 8.718, 18.669], [0.193, 9.799, 14.822], [7.15, 1.984, 20.216], [6.811, 8.702, 20.367], [9.477, 6.287, 13.02], [5.871, 5.333, 17.956], [5.806, 7.922, 13.839], [9.779, 4.092, 13.902], [1.165, 6.156, 12.761], [7.25, 10.327, 18.473], [10.157, 2.93, 13.309], [1.877, 0.143, 18.214], [8.706, 5.022, 11.457], [10.068, 0.136, 19.17], [9.14, 1.954, 16.353], [5.729, 1.496, 12.084], [3.758, 7.257, 13.347], [7.913, 10.422, 15.965], [9.839, 9.182, 15.658], [1.808, 1.718, 20.334], [6.998, 5.954, 13.417], [6.717, 0.468, 15.813], [6.734, 10.114, 13.078]]}, "structure_after_r2SCAN": {"cell_angstrom": [10.5, 10.5, 29.0], "elements": "O Si Si Si O O O Si O O O Si Si O Si O Si Si Si O Si O O Si O O O Si Si O O O O O Si O O Si O O Si O O O O Si O O Si O O O O Si O Si O O O Si Si O O Si O O O O O O O O Hf O O Hf O O O O Hf O O Hf Hf O Hf O O O Hf O Hf O O O O O Hf O Hf O O O Hf O O Hf O O Hf Hf O O Hf O O O O Hf Hf O O O O Hf O Hf O O Hf O O O Hf O O O Hf O Hf O O Hf O O O Ce Ce Ce O O O B O O O B Ce O B B O O O O", "tags": "1110001111100100011011100101100111000101100000110010101100000111001000012121221112122112221111122121211122121111212222112211112222121122222211211111111111111111111111", "positions_angstrom": [[2.287, 8.168, 11.803], [2.801, 6.804, 12.536], [6.274, 7.422, 9.083], [1.159, 3.825, 5.85], [6.919, 7.622, 5.866], [6.469, 1.469, 6.087], [10.262, 4.005, 9.708], [9.286, 3.556, 10.931], [8.671, 8.018, 12.204], [7.787, -0.098, 10.863], [3.934, 10.138, 11.293], [8.874, 3.632, 6.176], [10.361, 4.846, 8.351], [7.153, 2.991, 13.339], [3.841, 4.795, 5.654], [1.033, 4.197, 7.437], [7.846, 0.888, 6.765], [8.324, 1.017, 9.811], [4.675, 10.053, 9.783], [4.77, 3.497, 5.255], [8.292, 3.013, 20.309], [9.911, 0.924, 9.817], [10.197, 2.686, 11.972], [8.081, 8.376, 6.75], [1.217, 0.791, 8.087], [5.487, 4.326, 12.026], [1.856, 8.238, 7.268], [2.386, 9.73, 11.655], [0.526, 10.459, 9.235], [8.982, 2.022, 6.469], [10.392, 9.069, 8.72], [5.583, 4.146, 14.855], [5.528, 8.678, 9.778], [8.427, 2.515, 15.672], [2.26, 1.358, 6.984], [3.602, 4.779, 7.253], [3.718, 9.927, 8.478], [8.227, 9.548, 12.228], [2.317, 4.683, 5.062], [8.06, 2.526, 10.418], [6.345, 4.464, 13.444], [7.567, 8.204, 8.309], [1.594, 2.268, 5.836], [10.159, 4.002, 5.224], [4.715, 6.122, 5.332], [6.066, 3.047, 6.138], [3.591, 6.005, 11.331], [5.489, 0.934, 9.946], [0.318, 7.854, 7.743], [0.245, 6.421, 8.517], [1.578, 10.168, 10.369], [8.157, 9.908, 6.209], [10.374, 8.281, 16.723], [4.162, 3.597, 8.196], [9.496, 10.431, 12.746], [4.885, 5.222, 10.788], [7.372, 3.883, 5.614], [3.384, 2.216, 7.797], [7.768, 0.681, 8.35], [3.17, 9.232, 7.101], [5.41, 7.195, 6.342], [4.291, 4.115, 9.723], [6.083, 6.229, 10.225], [0.32, 0.201, 13.623], [5.585, 6.609, 7.857], [2.811, 0.039, 6.208], [1.765, 0.021, 12.911], [9.612, 7.793, 6.622], [8.996, 4.578, 7.498], [4.389, 8.449, 6.41], [5.712, 3.369, 7.71], [6.083, 2.55, 17.286], [4.37, 10.179, 23.574], [10.346, 5.288, 17.826], [5.842, 10.18, 22.189], [3.339, -0.202, 19.824], [3.077, 8.437, 23.946], [8.362, 6.678, 21.995], [9.064, 0.371, 16.511], [4.739, 6.76, 18.313], [9.806, 4.224, 16.001], [8.365, 3.179, 21.996], [9.586, 7.858, 19.148], [4.37, 3.18, 23.577], [6.954, 4.932, 22.481], [4.708, 4.96, 20.216], [9.013, 6.68, 17.397], [5.837, 6.681, 22.187], [0.271, 1.429, 23.997], [0.27, 8.431, 24.0], [3.425, 6.641, 19.9], [7.235, 6.973, 18.18], [3.37, 3.428, 19.878], [4.522, 1.644, 19.826], [10.303, 2.301, 16.997], [3.116, 10.18, 21.988], [5.518, 8.428, 24.002], [1.856, 8.558, 20.34], [9.622, 3.179, 23.577], [5.788, 8.122, 16.202], [1.703, 4.934, 22.475], [5.105, 1.422, 13.876], [2.09, 6.945, 18.264], [4.345, 8.512, 20.059], [1.707, 1.432, 22.474], [0.586, 6.683, 22.184], [9.466, 6.215, 15.3], [6.957, 1.43, 22.482], [8.511, 8.979, 15.406], [9.69, 2.626, 19.692], [0.659, 1.566, 18.81], [1.89, 4.954, 17.609], [5.842, 3.181, 22.19], [1.854, 3.123, 18.485], [1.706, 8.432, 22.473], [0.591, 10.181, 22.184], [0.268, 4.931, 24.0], [5.515, 4.931, 24.003], [3.867, 4.345, 17.964], [6.384, 2.308, 15.27], [9.62, 6.68, 23.577], [8.368, 10.174, 21.996], [7.441, 4.307, 19.93], [0.21, 1.752, 14.098], [7.998, 4.892, 16.928], [8.578, 9.444, 19.918], [3.114, 3.182, 21.993], [9.624, 10.178, 23.576], [8.328, 4.932, 23.95], [8.331, 1.432, 23.952], [0.919, 8.632, 18.582], [3.074, 4.936, 23.946], [4.784, 10.191, 18.245], [1.304, 4.466, 15.872], [6.955, 8.43, 22.48], [3.11, 6.689, 21.991], [0.589, 3.182, 22.184], [3.078, 1.433, 23.946], [4.367, 6.682, 23.575], [5.518, 1.43, 24.003], [6.071, 1.142, 18.632], [2.084, 5.021, 20.286], [8.328, 8.429, 23.953], [5.825, 8.416, 18.589], [0.313, 9.624, 14.841], [7.333, 1.639, 20.269], [6.925, 8.437, 20.382], [9.643, 6.18, 13.125], [6.04, 5.007, 18.157], [5.924, 7.9, 14.323], [9.925, 3.979, 13.936], [1.386, 6.145, 12.978], [7.376, 10.04, 18.45], [10.275, 2.818, 13.328], [2.02, -0.156, 18.268], [8.766, 4.908, 11.597], [10.196, -0.161, 19.215], [9.254, 1.701, 16.387], [5.902, 1.358, 12.084], [3.966, 7.215, 13.615], [8.021, 10.216, 15.859], [9.933, 8.989, 15.662], [1.959, 1.419, 20.388], [7.025, 5.93, 13.586], [6.84, 0.266, 15.63], [6.804, 9.77, 13.0]]}, "run_times": ["melt and quench of 2 cells with the learned potential PET-MAD, 64 runs (166 atoms): 3,548 to 6,232 s each on 4 vCPUs (AMD EPYC, Intel Xeon).", "r²SCAN relaxation, 127 runs (166 atoms): 503 to 9,206 s each on 16 vCPUs (AMD EPYC, Intel Xeon).", "HSE06 single point, 4 runs (166 atoms): 653 to 1,732 s each on 16 vCPUs (AMD EPYC, Intel Xeon)."]}